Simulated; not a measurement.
{"subject": "Diffusion of one Cl adatom on Ni(111)", "series": ["Adatoms on Ni(111), in which the adatom changes", "Cl adatoms on metals' close-packed faces, in which the substrate's metal changes"], "substrate": "The cell has Ni₆₄ and one adatom, in 10.05 × 10.05 Å at 60°, and is 22.0 Å high. It was cut from the fcc crystal (a = 3.554 Å in RPBE), with close-packed rows along x, and its lowest 32 atoms are held. In RPBE the slab's moments of over 0.3 μB are all parallel. The clean slab was relaxed in each semilocal method, also from one random shake, which found nothing lower by over 0.02 eV. No other reconstruction was tried, whatever the real face does.", "method": {"RPBE": "Plane-wave PAW in the DFT code, with a cutoff of 420 eV (the middle of a smooth one), 3 × 3 k-points centred on Γ, Gaussian smearing of 0.15 eV extrapolated to zero, and a dipole correction. Spin is collinear, with a free moment. Each site and saddle is converged to 0.03 eV/Å on DFT's own forces, and each saddle's DFT curvature along its path is negative or nearly zero, unless a doubt says otherwise. Forces had an SCF tolerance of 1e-6 eV an atom, which is looser than the default. Each energy had the default, and the program's search for lower electronic states. In a magnetic slab that search keeps the order of the slab's moments.", "r²SCAN+rVV10": "Converged in the same way at its own lattice constant (-2.5%), with a cutoff of 510 eV. Its points began at RPBE's, and it had no search of its own for other sites or paths.", "search": "The learned potential PET-OMat-S v1.0.0, corrected to this case's 9 RPBE points, proposed the structures. From 6 unlike places it found 2 sites and traced 2 paths between sites. Exchange with the surface's atoms isn't covered. Every energy here is DFT's, but which sites a saddle joins, and the stability of each point in other directions, rest on that corrected potential.", "left_out": "The energies have no zero-point or thermal part, and no spin–orbit coupling. The cell is neutral, and the surface has no defects but those named."}, "known_errors": ["Against 87 measured barriers on flat faces, mostly of metals, r²SCAN+rVV10's median error is 26% (0.08 eV), more often too high than too low, which misses our mark of 20%. Between cases that share an adatom or a substrate and differ by over 0.1 eV, it has the right order in 169 of 186 pairs, with a mean error of 47% of the mean difference. The measurements have errors too, and those of different laboratories sometimes differ severalfold. On the 67 that all three have, the median errors are 25% in r²SCAN+rVV10, 26% in PBEsol and 19% in RPBE.", "Against 26 measured adsorption energies of metal atoms, nearly all on metals, r²SCAN+rVV10's median error is 26% (0.53 eV; always guessing the measured median gives 15%), and it binds too strongly in 21. That misses our mark of 10%.", "A harder search from other starts, begun on another potential, was made for 24 random cases of this sort. It changed none of 31 barriers by over 0.03 eV, and 2 more had a value in only one of the searches. Rearranged structures are only met by chance, and it met one over 0.1 eV below the usual search's lowest in 1 of those cases. In one its lowest site was 1.6 eV (20%) higher.", "In 15 random cases on flat metals, two more layers with a finer k-mesh and more vacuum changed barriers by a mean of 0.01 eV (2% of their mean size) and at most 0.03 eV, and adsorption energies by a mean of 0.04 eV (1% or less of their mean size) and at most 0.14 eV. In 1 case the larger cell gave no barrier. In one more the two cells' lowest sites were unlike structures, 2.8 eV apart.", "In 11 random cases on flat metals, a wider cell changed barriers by a mean of 0.01 eV (3% of their mean size) and at most 0.07 eV, and adsorption energies by a mean of 0.04 eV (1% of their mean size) and at most 0.11 eV. In one more the two cells' lowest sites were unlike structures, 1.1 eV apart."], "meanings": "An adsorption energy is from the clean slab and the free atom, and is negative where the atom binds. A barrier for hopping is the highest saddle on the lowest route that was found from the adatom's lowest site to a copy of it, less that site's energy. A structure counts as rearranged, and not as a site, if an atom of the slab has left its place, or if the adatom lies over 2 Å below where it would touch the slab from above (by covalent radii).", "energies_eV": {"barrier for hopping, in the easiest direction": {"RPBE": 0.129, "r²SCAN+rVV10": 0.183}, "adsorption energy": {"RPBE": -3.165, "r²SCAN+rVV10": -3.964}}, "rates_per_second": {"about": "At 25, 100, 250 and 400 °C, for crossing one copy of that saddle from the site that its barrier counts from, by transition-state theory with no tunnelling or recrossing. Every method takes RPBE's prefactors, which treat the adatom alone, on a held slab, as a quantum harmonic oscillator. The prefactors haven't been checked against measurements, and an error of 0.1 eV in a barrier changes a rate 49-fold at 25 °C and 5.6-fold at 400 °C.", "hopping, in the easiest direction": {"prefactor": "3.0e12, 3.0e12, 3.0e12, 3.0e12 (from vibrations of 3.6, 3.6 and 6.5 THz at the site, and 4.1 and 6.7 THz across the saddle)", "note": "The barrier is under 3 kT from 250 °C in RPBE. The motion is then no longer by separate hops, and the rate is only a scale.", "RPBE": "2.0e10, 5.4e10, 1.7e11, 3.2e11", "r²SCAN+rVV10": "2.4e9, 1.0e10, 5.2e10, 1.3e11"}}, "routes_in_RPBE": {"barrier for hopping, in the easiest direction": "Routes of this height span the whole plane. On the corrected potential one of them has 2 moves, of 1.4 and 1.5 Å, and advances by (2.5, 0.0) Å."}, "sites_and_saddles_in_RPBE": {"lowest site": {"place": "an fcc hollow (above no atom of the second layer)", "nearest_neighbours_A": "3 Ni at 2.32", "height_over_the_clean_slab's_outermost_atom_A": 1.83, "most_displaced_atom_of_the_slab": "Ni, by 0.08 Å", "adatom's_Bader_charge_e": -0.49, "adatom's_Hirshfeld_moment_muB_along_the_top_layer's": 0.07, "change_in_the_work_function_eV": 0.01, "atoms_around_the_adatom_A": "Cl 0.00 0.00 0.00; Ni 1.30 -0.75 -1.77; Ni 0.00 1.50 -1.77; Ni -1.30 -0.75 -1.77; Ni 0.00 -2.94 -1.85; Ni 2.55 1.47 -1.85; Ni -2.55 1.47 -1.85; Ni 1.25 0.72 -3.84; Ni 0.00 -1.44 -3.84; Ni -1.25 0.72 -3.84"}, "saddle of the hop": {"energy_over_the_lowest_site_eV": 0.129, "place": "a bridge", "nearest_neighbours_A": "2 Ni at 2.28", "height_over_the_clean_slab's_outermost_atom_A": 1.95, "most_displaced_atom_of_the_slab": "Ni, by 0.08 Å", "adatom's_Bader_charge_e": -0.5, "adatom's_Hirshfeld_moment_muB_along_the_top_layer's": 0.06, "change_in_the_work_function_eV": 0.11, "adatom's_rough_share_of_the_motion_along_the_path": 0.95, "atoms_around_the_adatom_A": "Cl 0.00 0.00 0.00; Ni 0.58 -1.15 -1.88; Ni -0.71 1.08 -1.88; Ni 1.84 1.06 -1.94; Ni -1.99 -1.15 -1.95; Ni 3.10 -1.14 -1.96; Ni 0.56 3.26 -1.96; Ni -0.71 -3.33 -1.96; Ni -3.24 1.06 -1.96; Ni 0.55 0.32 -3.96"}, "other site 1": {"energy_over_the_lowest_site_eV": 0.052, "place": "an hcp hollow (above an atom of the second layer)", "nearest_neighbours_A": "3 Ni at 2.33", "height_over_the_clean_slab's_outermost_atom_A": 1.87, "most_displaced_atom_of_the_slab": "Ni, by 0.07 Å", "adatom's_Bader_charge_e": -0.49, "adatom's_Hirshfeld_moment_muB_along_the_top_layer's": 0.08, "change_in_the_work_function_eV": 0.02, "atoms_around_the_adatom_A": "Cl 0.00 0.00 0.00; Ni 1.28 0.74 -1.80; Ni 0.00 -1.48 -1.80; Ni -1.28 0.74 -1.80; Ni 2.55 -1.47 -1.89; Ni 0.00 2.94 -1.89; Ni -2.55 -1.47 -1.89; Ni 0.00 0.00 -3.88"}}, "clean_surface": {"work_function_eV": {"RPBE": 4.86, "r²SCAN+rVV10": 4.98}, "top_layer's_d_band_centre_from_the_Fermi_level_eV": {"RPBE": {"Ni": -1.41}}, "largest_Hirshfeld_moment_of_an_atom_muB": {"RPBE": 0.71, "r²SCAN+rVV10": 0.84}}, "free_atom": {"moment_muB": {"RPBE": 1.0, "r²SCAN+rVV10": 1.0}}, "run_times": ["r²SCAN+rVV10 relaxation of a bulk metal in the DFT code (1 atoms): 9 s on 8 vCPUs (AMD EPYC).", "r²SCAN+rVV10 relaxation of a clean slab (64 atoms): 390 s on 16 vCPUs (AMD EPYC).", "RPBE relaxation of a bulk metal in the DFT code (1 atoms): 8 s on 8 vCPUs (AMD EPYC).", "RPBE relaxation of a clean slab, 2 runs (64 atoms): 31 to 157 s each on 16 vCPUs (AMD EPYC).", "search for sites and paths on the learned potential PET-OMat-S v1.0.0 (65 atoms): 76 s on 8 vCPUs (AMD EPYC).", "RPBE single points that steer the search in the DFT code, 3 runs (65 atoms): 58 to 196 s each on 16 vCPUs (AMD EPYC).", "search for sites and paths on the learned potential PET-OMat-S v1.0.0, corrected to the DFT points so far, 3 runs (65 atoms): 60 to 184 s each on 8 vCPUs (AMD EPYC, Intel Xeon).", "RPBE points that settle a minimum, and its search for lower states, in the DFT code, 2 runs (65 atoms): 162 to 410 s each on 16 vCPUs (AMD EPYC, Intel Xeon).", "RPBE points that settle a saddle, and its search for lower states, in the DFT code (65 atoms): 271 s on 16 vCPUs (AMD EPYC).", "RPBE single point of a clean slab, with the search for lower states, in the DFT code (64 atoms): 146 s on 16 vCPUs (AMD EPYC).", "RPBE states of a free atom in the DFT code (1 atoms): 31 s on 8 vCPUs (AMD EPYC).", "RPBE single points for the adatom's vibrations in the DFT code, 2 runs (65 atoms): 501 to 865 s each on 16 vCPUs (AMD EPYC 9755, Intel Xeon).", "r²SCAN+rVV10 single point of a clean slab, with the search for lower states, in the DFT code (64 atoms): 299 s on 16 vCPUs (AMD EPYC).", "r²SCAN+rVV10 states of a free atom in the DFT code (1 atoms): 708 s on 8 vCPUs (Intel Xeon).", "r²SCAN+rVV10 points that settle a minimum, and its search for lower states, in the DFT code, 2 runs (65 atoms): 952 to 1,129 s each on 16 vCPUs (AMD EPYC 9755, Intel Xeon).", "r²SCAN+rVV10 points that settle a saddle, and its search for lower states, in the DFT code (65 atoms): 575 s on 16 vCPUs (AMD EPYC)."]}